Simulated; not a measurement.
{"series": "Crystals of M(C9H19N)(C3HF6O)3 (C9H19N is CC1(C)CCCC(C)(C)N1; C3HF6O is [O-]C(C(F)(F)F)C(F)(F)F)", "what_changes": "the metal M, or the crystal's form", "about": "These values are gathered from the members' own records, and the series may have further members that aren't given here. A pair of members is compared in the methods that have both. The methods disagree on it if two put it in opposite orders, each by more than any stated margin, and it's otherwise too close to tell if one is within that margin. Signs are counted likewise. A percentage is null where the mean size is within the margin. Agreement between methods doesn't show that they're right.", "quantities": [{"quantity": "the static energy of sublimation, in kJ/mol", "methods_and_checks": ["Plane-wave PAW DFT in VASP 6.6.1, at 520 eV, without spin–orbit coupling. rev-vdW-DF2 relaxed the crystal, with its cell and in its starting symmetry unless a mode at Γ proved clearly unstable, and the free molecule. r²SCAN-D4, r²SCAN+rVV10 and, in all but the dearest crystals, PBE0-D4 are single points on those structures. The compound is taken to stay this crystal and to evaporate whole: melting, other crystal forms, the loss of a ligand and decomposition weren't calculated, so a value doesn't show that it can be sublimed. In a check against measurements, rev-vdW-DF2 met our marks for enthalpies and temperatures, but missed our mark for changes between like compounds. They're mostly halides, carbonyls, cyclopentadienyls and β-diketonates, with no amide or alkoxide. Some vibrations, single points and gases' shapes were redone after its first scores. On 69 measured crystals the enthalpy's mean error was 13% in rev-vdW-DF2, 13% in r²SCAN-D4, 19% in r²SCAN+rVV10 and 11% in PBE0-D4, with biases of +8%, +3%, +17% and +3%. Part of that is the measurements', as two of one compound differ by 13% on average, in the 39 that have several. In rev-vdW-DF2 the change between 92 like pairs was off by 14 kJ/mol (81% of its mean size), with the right sign in 40 of the 53 changes of 10 kJ/mol or more. On 29, the kelvins at which a measured pressure is reached were off by 8%, 12%, 8% and 12%, in that order of methods, and the pressures by a mean 1.0, 1.6, 1.0 and 1.7 powers of ten. For the 16 metal-organics, hypothetical packings included, log10 of the calculated pressure over the measured one averaged +1.2, +1.9, +0.1 and +2.4, and 9 M(acac)3's entropies of sublimation were 12 to 20% too high, which r²SCAN+rVV10's high enthalpies offset. Hypothetical packings were off by 24% in 25 enthalpies and 15% in 6 temperatures, in rev-vdW-DF2. The worst temperature, ZrBr4's, was off by -44%."], "members": [{"member": "Al(C9H19N)(C3HF6O)3 in P2_1/c, hypothetical, packed as its analogue in COD 4322264", "rev-vdW-DF2": 133.4, "r²SCAN-D4": 123.4, "r²SCAN+rVV10": 155.1, "PBE0-D4": 108.2}, {"member": "Ga(C9H19N)(C3HF6O)3 in P2_1/c, hypothetical, packed as its analogue in COD 4322264", "rev-vdW-DF2": 135.9, "r²SCAN-D4": 127.0, "r²SCAN+rVV10": 158.2, "PBE0-D4": 111.9}, {"member": "In(C9H19N)(C3HF6O)3 in P2_1/c, COD 4322264", "note": "Free In(C9H19N)(C3HF6O)3 has 3 modes under 15 cm⁻¹ in size. Unless it's only a group's turning, such a mode swings too far in the harmonic model, and each may overstate the pressure two to four times.", "rev-vdW-DF2": 140.9, "r²SCAN-D4": 131.0, "r²SCAN+rVV10": 162.8, "PBE0-D4": 117.1}], "agreement": {"margin": 2.0, "all methods": {"on_each_member's_sign": {"agree": 3, "disagree": 0}, "on_each_pair's_order": {"agree": 3, "disagree": 0}}, "r²SCAN-D4 against rev-vdW-DF2": {"on_each_member's_sign": {"agree": 3, "disagree": 0}, "on_each_pair's_order": {"agree": 3, "disagree": 0}, "mean_difference": -9.6, "mean_absolute_difference_as_percent_of_the_mean_size": 7.0, "mean_absolute_difference_in_changes_between_members_as_percent_of_their_mean_size": 14.7}, "r²SCAN+rVV10 against rev-vdW-DF2": {"on_each_member's_sign": {"agree": 3, "disagree": 0}, "on_each_pair's_order": {"agree": 3, "disagree": 0}, "mean_difference": 22.0, "mean_absolute_difference_as_percent_of_the_mean_size": 16.1, "mean_absolute_difference_in_changes_between_members_as_percent_of_their_mean_size": 8.0}, "PBE0-D4 against rev-vdW-DF2": {"on_each_member's_sign": {"agree": 3, "disagree": 0}, "on_each_pair's_order": {"agree": 3, "disagree": 0}, "mean_difference": -24.3, "mean_absolute_difference_as_percent_of_the_mean_size": 17.8, "mean_absolute_difference_in_changes_between_members_as_percent_of_their_mean_size": 18.7}}}]}